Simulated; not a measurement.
{"formula": "C4H6N6O", "space_group": "Cc", "property": "effective masses", "method": {"name": "r²SCAN+rVV10 without spin–orbit coupling or phonons, as the bare bands' conductivity masses, averaged over each edge's carriers at 300 K", "program": "The DFT code and BoltzTraP2 26.3.1"}, "notes": ["A carrier's mass is the harmonic mean over directions.", "The distance to the next band is the least at one k-point, among the states within 0.1 eV of the edge.", "Values are capped at 50 mₑ. A heavier mass is only rough, and the interpolation's noise can make it far too light.", "Coordinates of k are in the reciprocal axes of the conventional cell.", "The remaining notes are on the crystal's structure and ground state.", "In a crystal of molecules, the gap in r²SCAN+rVV10 was typically 35 to 45% narrower than by G₀W₀ in our tests."], "caution": "The crystal's structure or ground state is in some doubt; see the notes after the results.", "structure": {"cell": {"a": 3.589, "b": 15.996, "c": 10.766, "beta": 92.34}, "sites": [["C", "4a", 0, 0.1081, 0], ["C", "4a", 0.0219, 0.1579, 0.3405], ["C", "4a", 0.0514, 0.1622, 0.5422], ["C", "4a", 0.2387, 0.2183, 0.9387], ["H", "4a", 0.0236, 0.184, 0.6365], ["H", "4a", 0.336, 0.4302, 0.3128], ["H", "4a", 0.3938, 0.442, 0.556], ["H", "4a", 0.4498, 0.0339, 0.6422], ["H", "4a", 0.4366, 0.0237, 0.2622], ["H", "4a", 0.4693, 0.3243, 0.7447], ["O", "4a", 0.1027, 0.4916, 0.2098], ["N", "4a", 0.1213, 0.1823, 0.8341], ["N", "4a", 0.172, 0.1765, 0.0439], ["N", "4a", 0.1977, 0.0908, 0.3799], ["N", "4a", 0.2164, 0.0936, 0.5084], ["N", "4a", 0.4238, 0.295, 0.9397], ["N", "4a", 0.4698, 0.3893, 0.3761]], "relaxed_in": "r²SCAN+rVV10", "starting_structure": "a measured one from the Crystallography Open Database"}, "values": {"electron_mass_mₑ": 8.7, "electron_masses_by_direction_mₑ": {"at 33° from the normal to the bc plane": 4.6, "at 15° from [10−1]": 9.8, "along b": 41}, "electron_density_of_states_mass_mₑ": 9.1, "effective_density_of_conduction_states_at_300_K_per_cm3": 6.9e+20, "conduction_bottom_at": "zone-boundary point k = (0.5, 0.5, −0.5)", "distance_to_the_next_conduction_band_eV": 0.0, "hole_mass_mₑ": 3.4, "hole_masses_by_direction_mₑ": {"along a": 2.1, "along b": 2.4, "normal to the ab plane": "over 50"}, "hole_density_of_states_mass_mₑ": 6.4, "effective_density_of_valence_states_at_300_K_per_cm3": 4e+20, "valence_top_at": "zone-boundary point k = (0.5, 0.5, −0.5)", "distance_to_the_next_valence_band_eV": 0.0}, "ground_state": {"method": "r²SCAN+rVV10", "program": "dft", "energy_above_hull_meV_per_atom": 215, "magnetic_order": "none"}, "notes_on_the_results": {"notes": ["Holes, whose edge lies at the zone-boundary point k = (0.5, 0.5, −0.5): 2.15 mₑ along a, 2.37 along b and 890 normal to the ab plane, with a harmonic mean of 3.38. Their density-of-states mass, with all bands and valleys, is 6.37 mₑ. At the edge's own wavevector, the next band lies 0.14 eV lower. Among the states within 0.1 eV of the edge, that vertical distance falls to zero.", "The remaining notes are on the crystal's structure and ground state.", "Its volume ends 7% smaller and its cell's a ends 7% shorter than in the measured structure from which it began. The calculation leaves out thermal and zero-point expansion."], "on_the_method": {"known_error": "We have no test on crystals of molecules or on bands as narrow as its electrons' and holes', whose masses depend strongly on the functional, and whose real carriers often hop as small polarons."}}, "run_times": {"this_property": ["r²SCAN+rVV10 single point with band energies, 6 runs (34 atoms, 45 k-points): from 13 s (bands at 2 k-points) to 56 s (bands at 320 k-points) on 16 vCPUs, summing to 3.5 min.", "BoltzTraP2, band interpolation and Boltzmann transport (34 atoms, 4 bands, 521 irreducible k-points): 5 s on 4 vCPUs (AMD EPYC).", "Together these used 57 vCPU-minutes."]}}